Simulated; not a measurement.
{"formula": "Zr2Ru3Sb2", "space_group": "R3m", "property": "Seebeck coefficient against doping and temperature", "of": {"carriers": "electrons"}, "method": {"name": "Boltzmann equation at a constant relaxation time, on r²SCAN's bands with spin–orbit coupling", "program": "The DFT code and BoltzTraP2 26.3.1", "known_error": "In our tests on 18 doped crystals with gaps under 1 eV in r²SCAN, it missed 76 measured coefficients by 24 μV/K in the median, and nine in ten by under 100."}, "notes": ["BoltzTraP2 interpolated the bands from 178 k-points that symmetry leaves distinct, and misses further points near the edges by about 3 meV.", "In an intermetallic compound of a transition metal, HSE06 can make the gap far too wide.", "Each mass is that of one parabolic band with as many electrons and the same conductivity or Seebeck coefficient. Those are of the electrons alone, and count the undoped crystal's own among them.", "The values without an axis are for grains of all orientations side by side.", "While one sign of carrier conducts, the coefficient depends on how the relaxation time changes with energy, and not on its length. The second set of values has scattering in proportion to the density of states, which in doped crystals missed measurements by more, nearly always falling short, and sometimes had the wrong sign.", "Doping only moves the Fermi level in the static crystal's bands, which is crude at 10²¹ per cm³. Phonon drag and polarons are left out, and whether the crystal can be so doped or so heated isn't calculated."], "caution": "Some of these results are doubtful; see the notes after them.", "values": {"net_doping_per_cm3": [1e+18, 1e+19, 1e+20, 1e+21], "seebeck_coefficient_microvolt_per_K": {"300 K": [-794, -595, -398, -210], "600 K": [-199, -652, -467, -270], "900 K": [354, 168, -450, -295]}, "seebeck_coefficient_with_scattering_by_density_of_states_microvolt_per_K": {"300 K": [-697, -500, -305, -141], "600 K": [649, -228, -433, -251], "900 K": [395, 439, 122, -296]}, "seebeck_coefficient_by_axis_microvolt_per_K": {"a": {"300 K": [-798, -600, -403, -214], "600 K": [-123, -651, -468, -270], "900 K": [378, 219, -439, -293]}, "c": {"300 K": [-787, -588, -392, -203], "600 K": [-342, -654, -465, -268], "900 K": [293, 51, -467, -299]}}, "conductivity_over_relaxation_time_1e18_per_ohm_m_s": {"300 K": [0.0088, 0.088, 0.87, 8.0], "600 K": [0.012, 0.064, 0.63, 6.1], "900 K": [0.33, 0.22, 0.55, 5.2]}, "conductivity_over_relaxation_time_by_axis_1e18_per_ohm_m_s": {"a": {"300 K": [0.0078, 0.078, 0.77, 7.2], "600 K": [0.011, 0.058, 0.58, 5.6], "900 K": [0.36, 0.23, 0.5, 4.7]}, "c": {"300 K": [0.011, 0.11, 1.1, 9.7], "600 K": [0.012, 0.076, 0.75, 7.2], "900 K": [0.28, 0.2, 0.65, 6.1]}}, "undoped_seebeck_coefficient_microvolt_per_K": {"600 K": 503, "900 K": 365}, "undoped_seebeck_coefficient_with_scattering_by_density_of_states_microvolt_per_K": {"600 K": 584, "900 K": 389}, "undoped_seebeck_coefficient_by_axis_microvolt_per_K": {"a": {"600 K": 530, "900 K": 386}, "c": {"600 K": 433, "900 K": 310}}, "undoped_conductivity_over_relaxation_time_1e18_per_ohm_m_s": {"600 K": 0.019, "900 K": 0.35}, "undoped_conductivity_over_relaxation_time_by_axis_1e18_per_ohm_m_s": {"a": {"600 K": 0.02, "900 K": 0.38}, "c": {"600 K": 0.016, "900 K": 0.29}}, "undoped_carriers_of_each_sign_per_cm3": {"600 K": 3e+17, "900 K": 6.3e+18}, "fermi_level_above_the_conduction_band_bottom_eV": {"300 K": [-0.17, -0.11, -0.05, 0.02], "600 K": [-0.4, -0.29, -0.17, -0.04], "900 K": [-0.51, -0.46, -0.3, -0.11]}, "conductivity_mass_in_electron_masses": {"300 K": [3.2, 3.2, 3.2, 3.5], "600 K": [4.4, 4.4, 4.4, 4.6], "900 K": [5.3, 5.3, 5.3, 5.4]}, "seebeck_mass_in_electron_masses": {"300 K": [10, 10, 10, 10], "600 K": [8.8, 8.8, 8.8, 8.6], "900 K": [7.2, 7.2, 7.2, 7.1]}, "highest_power_factor_over_relaxation_time_1e10_W_per_m_K2_s": {"300 K": 35, "600 K": 45, "900 K": 45}, "doping_at_that_power_factor_per_cm3": {"300 K": 1e+21, "600 K": 1e+21, "900 K": 1e+21}, "seebeck_coefficient_at_that_power_factor_microvolt_per_K": {"300 K": -210, "600 K": -270, "900 K": -295}, "gap_of_these_bands_eV": 0.73}, "structure": {"cell": {"a": 4.504, "c": 21.958}, "sites": [["Zr", "3a", 0, 0, 0], ["Zr", "3a", 0, 0, 0.4922], ["Ru", "3a", 0, 0, 0.1245], ["Ru", "3a", 0, 0, 0.6185], ["Ru", "3a", 0, 0, 0.8729], ["Sb", "3a", 0, 0, 0.2511], ["Sb", "3a", 0, 0, 0.7433]], "relaxed_in": "r²SCAN", "starting_structure": "a calculated one from the Open Quantum Materials Database"}, "ground_state": {"method": "r²SCAN", "program": "dft", "energy_above_hull_meV_per_atom": 0, "magnetic_order": "none"}, "notes_on_the_results": {"notes": ["The undoped crystal's own electrons and holes change the coefficient by 10 μV/K or more up to 10¹⁹ per cm³ at 600 K and up to 10²⁰ at 900 K, and the second set's often at heavier doping and lower temperature too. Those values, of which some even have their sign reversed, hang on the gap, and on giving electrons and holes the same relaxation time. HSE06 gives these bands a gap of 1.15 eV.", "The bands have a gap of 0.73 eV, against a gap of 0.78 eV without spin–orbit coupling.", "Within 0.3 eV of their bottom, the conduction bands have minima at a point near k = (0.23, 0.39, 1) (6 valleys, in one spin–orbit branch), at a point near k = (0.21, 0.4, 1) (6 valleys, in one spin–orbit branch, 0.02 eV higher), at a point near k = (0.33, 0, 1.15) (6 valleys, in one spin–orbit branch, 0.05 eV higher), at the zone-boundary point k = (0.5, 0, 0.5) (3 valleys, in one spin–orbit branch, 0.09 eV higher) and further off at other points. Here k is in the reciprocal axes of the conventional cell. Valleys with a barrier of under 15 meV between them count as one. Where the coupling parts the spins, a valley that is named for a point may lie beside it.", "The undoped values hang on the gap, and the coefficient above all on the assumption that electrons and holes have the same relaxation time. At 300 K the gap is too wide for the sums to give them.", "The highest power factor is sought among the dopings of 10¹⁷ to 10²¹ per cm³ that give the coefficient the carriers' own sign, and leave the Fermi level within 0.5 eV of the gap. At 300, 600 and 900 K it is still rising at one of those limits.", "The remaining notes are on the crystal's structure and ground state.", "Without spin–orbit coupling, a narrow gap in r²SCAN of a compound of Sb, Te, Hg or Tl can be too wide as well as too narrow."]}, "run_times": {"this_property": ["r²SCAN+SOC single point with band energies, 3 runs (7 atoms, 196 k-points): from 13 s (bands at 34 k-points) to 28 s (bands at 144 k-points) on 16 vCPUs (AMD EPYC), summing to 57 s.", "BoltzTraP2, band interpolation and Boltzmann transport (7 atoms, 20 bands, 178 irreducible k-points): 9 s on 4 vCPUs (AMD EPYC).", "BoltzTraP2, band interpolation and search for valleys (7 atoms, 20 bands, 178 irreducible k-points): 5 s on 4 vCPUs (AMD EPYC).", "Together these used 16 vCPU-minutes."]}}